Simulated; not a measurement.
{"formula": "CaScPt2Ga2", "space_group": "P-3m1", "property": "electric field gradients and quadrupole couplings", "method": {"name": "r²SCAN", "program": "dft", "known_error": "These runs use's own PAW data, which differ from the ground state's."}, "notes": ["The gradients are for atoms at rest. Vzz is the tensor's principal value of largest size. A coupling is the size of eQVzz/h, for the isotope's tabulated quadrupole moment Q (Stone, IAEA, INDC(NDS)-0833, 2021).", "Spin–orbit coupling is left out, which can move the gradients at and beside Pt. In our tests it moved some heavy elements' by next to nothing, and Bi's in Bi₂Se₃ by over half.", "We haven't compared a gradient at Pt with measurement, so the known error doesn't cover it."], "caution": "Some of these results are doubtful; see the notes after them.", "values": {"sites": {"Ca": {"Vzz_1e21_V_per_m2": -2.03, "asymmetry": 0.0, "isotope": "43Ca", "quadrupole_coupling_size_MHz": 2.0, "highest_NQR_line_MHz": 0.429}, "Sc": {"Vzz_1e21_V_per_m2": 0.33, "asymmetry": 0.0, "isotope": "45Sc", "quadrupole_coupling_size_MHz": 1.76, "highest_NQR_line_MHz": 0.378}, "Pt": {"Vzz_1e21_V_per_m2": 30.5, "asymmetry": 0.0, "Vzz_axis": "along c"}, "Ga": {"Vzz_1e21_V_per_m2": 14.4, "asymmetry": 0.0, "isotope": "69Ga", "quadrupole_coupling_size_MHz": 59.5, "highest_NQR_line_MHz": 29.7}}}, "structure": {"cell": {"a": 4.371, "c": 7.013}, "sites": [["Ca", "1a", 0, 0, 0], ["Sc", "1b", 0, 0, 0.5], ["Pt", "2d", "1/3", "2/3", 0.2981], ["Ga", "2d", "1/3", "2/3", 0.7096]], "relaxed_in": "r²SCAN", "starting_structure": "a calculated one from the Alexandria database"}, "ground_state": {"method": "r²SCAN", "program": "dft", "energy_above_hull_meV_per_atom": 19, "magnetic_order": "none"}, "notes_on_the_results": {"notes": ["By Löwdin's projections in the DFT code, Pt's d orbitals hold 9.02 electrons, and dxy + dx²−y² − (dxz + dyz)/2 − dz² is −0.10, with z along the axis of Vzz. These counts move charge from anions to cations, so they compare only between sites with like neighbours, and to about 0.03 electron. A positive imbalance makes Vzz more positive, but uneven p orbitals, which aren't counted, often outweigh it.", "The gradient at Pt is what is left of large parts that cancel.", "At Ca, Sc and Ga, a coarser mesh of k-points may change the gradient by up to a quarter, or by 0.04 × 10²¹ V/m² where it is small."]}, "run_times": {"this_property": ["r²SCAN single point with electric field gradients (6 atoms, 3,600 k-points): 34 s on 4 vCPUs (Intel Xeon).", "r²SCAN single point with electric field gradients on a coarser k-mesh as a check (6 atoms, 2,025 k-points): 44 s on 4 vCPUs (Intel Xeon).", "r²SCAN single point (6 atoms, 847 k-points): 20 s on 4 vCPUs (AMD EPYC).", "Together these used 6.5 vCPU-minutes."]}}